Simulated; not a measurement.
{"formula": "CoMnIO6", "space_group": "P-31c", "property": "orbital make-up of the electronic states", "method": {"name": "r²SCAN+U (U = 2.3 eV on Co and 1.7 eV on Mn), with Löwdin's projections of the states", "program": "our DFT code", "known_error": "In our tests on eleven compounds of Cr to Ni, VASP's U, which acts on other orbitals than our DFT code's, gave the d states 1 to 9 points more of the valence edge, in one made the lowest empty state another band's, and moved the d states' centre up by up to 0.4 eV and the anion's p down by up to 0.6 in the five where those were compared, while another choice of orbitals often changes a share by 10 to 60% of itself."}, "notes": ["Our DFT code projects the states on free atoms' orbitals, made orthogonal by Löwdin's method, and our own script averages over energy, so counts and shares are approximate.", "A shell's centre is the mean energy of the middle 80% of its filled states, over all its element's atoms, and its marks are the means around their 10% and 90% points. Its count includes its share of the bonds, so a formally empty shell has one too.", "What a shell has below the lowest energy that is counted, as in the 2s bands of N, O and F, is left out, so its count can be short.", "Energies are from the valence-band top, and states are counted down to −12 eV. A shell may have gaps between its marks, so its centre is a mean and needn't be a level. Weight in a distant band can pull a mark far out, and the centre too.", "The U lowers the filled states of the shell that it acts on and raises the empty ones, so these figures depend on its size.", "The shares of the highest filled and the lowest empty state are means over any states that are degenerate with them. Those within 0.3 eV can differ, since a flatter band nearby can outweigh that state.", "The rest of the states lies in shells that aren't named, such as most elements' outer s, or in no orbital, as between the atoms. At the lowest empty state it is so large that the named shells are a poor description. Most metals' empty p shells aren't projected on, so their neighbours' counts and shares take in part of that weight.", "These states are calculated without spin–orbit coupling, which would split I 5p.", "The remaining notes are on the crystal's structure and ground state.", "In our tests on oxides of divalent Mn or Ni, the gap in r²SCAN with a U was mostly too narrow, by up to 1.8 eV.", "r²SCAN+U can choose the wrong magnetic order, or give one to a crystal that really has none."], "values": {"filled_shells": {"Co 3d": {"electrons_per_atom": 7.1, "centre_eV": -2.46, "lower_mark_eV": -5.1, "upper_mark_eV": -0.7}, "Mn 3d": {"electrons_per_atom": 5.1, "centre_eV": -1.89, "lower_mark_eV": -4.3, "upper_mark_eV": -0.1}, "I 5p": {"electrons_per_atom": 1.4, "centre_eV": -7.11, "lower_mark_eV": -7.5, "upper_mark_eV": -4.3}, "O 2p": {"electrons_per_atom": 5.0, "centre_eV": -3.52, "lower_mark_eV": -6.9, "upper_mark_eV": -1.0}}, "shares_within_0.3_eV_of_the_valence_band_top_percent": {"Mn 3d": 49, "O 2p": 37, "Co 3d": 9, "I 5p": 1, "the rest": 5}, "shares_within_0.3_eV_of_the_conduction_band_bottom_percent": {"Co 3d": 48, "O 2p": 30, "I 5p": 2, "Mn 3d": 2, "the rest": 18}, "shares_of_the_highest_filled_state_percent": {"Mn 3d": 55, "O 2p": 38, "Co 3d": 2, "I 5p": 1, "the rest": 5}, "shares_of_the_lowest_empty_state_percent": {"O 2p": 43, "Co 3d": 2, "the rest": 54}}, "structure": {"cell": {"a": 4.947, "c": 9.349}, "sites": [["Co", "2c", "1/3", "2/3", 0.25], ["Mn", "2b", 0, 0, 0], ["I", "2d", "2/3", "1/3", 0.25], ["O", "12i", 0.0021, 0.3618, 0.6384]], "relaxed_in": "r²SCAN+U (U = 2.3 eV on Co and 1.7 eV on Mn)", "starting_structure": "a calculated one from the Alexandria database"}, "ground_state": {"method": "r²SCAN+U", "program": "our DFT code", "energy_above_hull_meV_per_atom": 42, "magnetic_order": "antiferromagnetic"}, "run_times": {"this_property": ["Our DFT code, r²SCAN+U single point with density of states (18 atoms, 108 k-points, 1,014-point k-mesh for the density of states, spin-polarised): 96 s on 16 vCPUs (Intel Xeon)."]}}